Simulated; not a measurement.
{"material": "amorphous SiO₂/largely crystalline HfO₂ with an oxide layer of 75% Li and 25% Ga", "family": "dipole layers between amorphous silica and largely crystalline hafnia", "design": {"dopant": "Li", "codopant": "Ga", "share": 25}, "added_cations_1e14_per_cm2": {"Ga": 1.81, "Li": 5.44}, "method": "Learned potentials made this structure. NEP89 quenched the two films, and PET-MAD relaxed them, and then, with every mass set to 25 u, melted the middle of the stack at 5000 K, held it at 3200 K for 4.5 ps, cooled it to 1400 K in 9 ps and then to 100 K, and relaxed it. r²SCAN at 500 eV (PAW, Γ point, dipole correction) then relaxed it for up to 12 steps, towards 0.12 eV/Å. Atoms tagged 0 stayed where the potentials put them, and those tagged 2 moved as one body. The undoped stacks' and crystalline oxides' values were calculated beforehand in the DFT code, with the same PAW files. A threshold shift is the vacuum step of a blank, which is the same stack with a layer of HfO₂, less this stack's.", "check_against_measurements": "This method missed its check: for six elements, differences between mean shifts were 0.32 V off, where 0.25 was allowed and predicting no change gives 0.44. That supports a large change's direction, and not its size. The other quantities are unchecked. No measured shift was compared for Ga. No measured shift was compared for Li.", "limits": "There is no silicon channel, gate metal or fixed charge, and the layer was put at the interface by hand. The potentials have no explicit long-range electrostatics. PET-MAD's energies favour large dipoles more than r²SCAN's do, so it probably exaggerates differences between layers. The slab's free faces can set its gap. The melt's height is fixed by an assumed volume for each oxide, which the added thickness mostly repeats.", "note": "This is one small glass. Its step scatters from glass to glass by 0.6 to 1.2 V, depending on the layer, so only the mean of many is a prediction. A state's shares are as the DFT code divides it among the atoms, and another division would give other shares.", "zero_of_the_shifts": "The blank only adds HfO₂ to HfO₂, which should shift nothing, yet its vacuum step lies 0.26 ± 0.05 V from that of the stack with no layer, for an unknown cause. So the zero of these shifts is unsure by about that much, and those from the blank were mostly more negative than the measured ones.", "threshold_shift_of_all_cells_V": {"mean": -0.715, "standard_error": 0.075, "cells": 126, "mean_from_the_stack_with_no_layer": -0.449}, "r2SCAN": {"vacuum_step_hafnia_less_silica_eV": -1.709, "slab_gap_eV": 3.873, "highest_filled_state_shares": {"O": 0.94, "Si": 0.04, "Hf": 0.0, "Li": 0.02, "Ga": 0.0}, "lowest_empty_state_shares": {"O": 0.48, "Si": 0.01, "Hf": 0.32, "Li": 0.01, "Ga": 0.18}, "threshold_shift_V": -0.219, "largest_force_left_eV_per_angstrom": 0.077, "dopants": {"Ga": {"effective_coordination_number": 3.99, "oxygen_bond_angstrom": 1.874, "share_of_its_oxygens_on_Si": 0.43, "share_of_its_oxygens_on_Hf": 0.57}, "Li": {"effective_coordination_number": 3.1, "oxygen_bond_angstrom": 1.95, "share_of_its_oxygens_on_Si": 0.72, "share_of_its_oxygens_on_Hf": 0.67}}, "Si_O_Si_bridges": 39, "oxygens_on_one_Si": 18, "O_O_bonds": 0}, "structure_from_the_learned_potentials": {"cell_angstrom": [10.5, 10.5, 27.0], "elements": "O O O O Si O O Si Si Si O O Si O O O O Si Si O O O O O Si Si O Si O O O O O Si Si Si O Si Si Si Si O O O O O O Si O O O O O O O O O O Si Si Si O O Si O O Si O O O Si O O O O O Hf O O Hf O O O O Hf O O O O O O O Hf O Hf O Hf O O Hf O O Hf Hf Hf Hf O Hf Hf O O Hf O O Hf O O O O O O Hf Hf O Hf O O O O O Hf Hf Hf O O Hf O Hf O O Hf O O O Li O Ga Li Li O Li Li O O O Li Ga O", "tags": "10110100000110001001000101100101011111111000110110010101111011101001000121111222212212211111221112221112111221121212212121112112121222221221122211111111111111", "positions_angstrom": [[3.006, 8.498, 9.274], [8.428, 9.501, 7.147], [1.173, 2.379, 9.385], [1.664, 5.676, 10.37], [6.46, 1.243, 5.671], [9.414, 5.465, 12.229], [7.334, 5.438, 5.388], [0.918, 10.482, 6.185], [5.293, 10.36, 7.916], [8.407, 6.592, 5.846], [3.147, 2.494, 5.754], [5.209, 1.856, 11.772], [6.82, 8.213, 10.896], [2.041, 4.934, 5.724], [6.105, 4.55, 7.638], [6.341, 0.931, 7.263], [5.334, 0.203, 9.487], [0.314, 2.493, 7.998], [7.405, 8.448, 7.843], [1.489, 10.369, 9.789], [0.814, 1.424, 6.908], [8.409, 8.034, 5.016], [5.873, 8.886, 7.454], [4.929, 5.254, 9.898], [0.693, 5.272, 6.592], [3.785, 8.83, 10.733], [3.688, 10.218, 11.449], [3.574, 0.929, 5.799], [9.287, 2.164, 8.391], [5.113, 2.713, 9.335], [3.861, 0.274, 7.275], [3.212, 7.666, 11.751], [2.281, 0.068, 5.287], [1.478, 9.046, 8.903], [2.574, 7.887, 13.275], [8.982, 4.812, 10.821], [9.126, 1.25, 14.598], [0.612, 6.315, 9.386], [8.886, 1.999, 9.977], [8.325, 2.649, 14.661], [0.985, 1.199, 10.529], [7.872, 6.982, 7.338], [10.147, 10.115, 5.236], [5.003, 0.852, 5.001], [5.287, 8.383, 10.415], [0.424, 7.97, 9.532], [0.218, 3.897, 7.257], [5.738, 1.574, 10.29], [1.642, 1.492, 11.95], [9.927, 5.966, 5.821], [1.153, 6.205, 7.82], [6.678, 6.71, 11.514], [7.592, 0.254, 5.01], [1.337, 6.858, 13.312], [3.555, 4.084, 7.765], [7.364, 1.608, 10.22], [5.449, 4.603, 12.438], [7.396, 4.554, 10.514], [2.485, 4.397, 15.067], [6.264, 4.364, 6.006], [6.084, 5.257, 11.135], [9.846, 0.814, 10.599], [9.626, 5.67, 9.599], [4.898, 4.13, 8.678], [9.465, 3.265, 10.805], [6.743, 2.852, 5.556], [3.355, 4.049, 6.139], [1.289, 4.461, 14.022], [0.94, 9.397, 7.389], [4.732, 4.597, 5.45], [8.635, 9.6, 5.538], [7.64, 8.435, 9.454], [4.286, 9.506, 20.184], [2.059, 9.372, 13.58], [9.37, 7.564, 14.597], [5.644, 4.192, 18.124], [10.232, 5.837, 14.0], [7.055, 0.76, 21.943], [1.757, 9.504, 19.978], [0.515, 2.506, 21.566], [7.055, 7.762, 21.955], [3.456, 9.542, 16.392], [7.054, 4.255, 21.95], [4.612, 4.26, 21.992], [1.529, 5.962, 17.848], [4.611, 7.754, 21.995], [4.29, 2.508, 20.179], [8.156, 7.761, 18.375], [5.142, 2.421, 16.134], [10.378, 2.3, 17.061], [2.674, 5.761, 16.102], [2.638, 0.863, 18.204], [5.76, 2.507, 21.572], [9.533, 9.506, 20.186], [4.084, 7.402, 16.306], [3.92, 1.139, 14.202], [6.506, 2.456, 17.802], [4.613, 0.759, 21.995], [7.006, 6.015, 19.994], [5.758, 9.506, 21.576], [0.368, 4.374, 18.274], [7.899, 2.61, 16.302], [9.395, 4.212, 16.888], [0.51, 6.007, 21.568], [1.68, 2.717, 17.901], [9.313, 0.675, 16.515], [5.609, 0.474, 17.571], [3.172, 7.756, 20.463], [5.754, 6.007, 21.576], [8.134, 5.945, 16.557], [0.502, 7.766, 17.826], [8.419, 7.758, 20.477], [8.104, 4.179, 18.392], [7.004, 9.508, 19.99], [6.612, 5.941, 17.83], [4.289, 6.008, 20.176], [9.867, 4.26, 21.997], [0.392, 10.044, 16.686], [1.808, 7.76, 21.942], [5.367, 5.923, 16.164], [9.535, 6.01, 20.182], [9.345, 7.616, 16.611], [1.911, 9.442, 17.776], [0.082, 5.827, 16.209], [3.175, 4.258, 20.46], [2.986, 7.592, 18.151], [3.889, 4.247, 14.307], [1.762, 2.509, 19.978], [8.161, 9.399, 16.332], [1.808, 4.254, 21.935], [6.892, 9.453, 17.925], [3.177, 0.757, 20.461], [8.423, 4.259, 20.475], [9.868, 0.758, 21.995], [9.537, 2.51, 20.183], [0.513, 9.504, 21.567], [7.024, 2.707, 13.78], [8.425, 0.758, 20.472], [1.808, 0.754, 21.931], [5.647, 7.914, 17.616], [5.1, 2.782, 13.536], [1.759, 6.013, 19.982], [9.866, 7.755, 21.999], [7.01, 2.512, 19.988], [4.352, 4.159, 16.797], [7.688, 9.078, 11.894], [4.251, 0.777, 16.153], [3.315, 6.346, 10.138], [4.968, 5.802, 13.962], [9.199, 4.019, 14.73], [8.436, 8.817, 13.536], [9.085, 9.471, 10.612], [3.815, 7.471, 14.293], [2.895, 4.316, 18.384], [8.146, 0.758, 18.283], [1.714, 5.186, 12.127], [2.799, 0.38, 12.891], [2.353, 3.146, 16.083]]}, "structure_after_r2SCAN": {"cell_angstrom": [10.5, 10.5, 27.0], "elements": "O O O O Si O O Si Si Si O O Si O O O O Si Si O O O O O Si Si O Si O O O O O Si Si Si O Si Si Si Si O O O O O O Si O O O O O O O O O O Si Si Si O O Si O O Si O O O Si O O O O O Hf O O Hf O O O O Hf O O O O O O O Hf O Hf O Hf O O Hf O O Hf Hf Hf Hf O Hf Hf O O Hf O O Hf O O O O O O Hf Hf O Hf O O O O O Hf Hf Hf O O Hf O Hf O O Hf O O O Li O Ga Li Li O Li Li O O O Li Ga O", "tags": "10110100000110001001000101100101011111111000110110010101111011101001000121111222212212211111221112221112111221121212212121112112121222221221122211111111111111", "positions_angstrom": [[2.932, 8.465, 9.161], [8.428, 9.501, 7.147], [1.165, 2.361, 9.38], [1.491, 5.563, 10.336], [6.46, 1.243, 5.671], [9.172, 5.57, 12.04], [7.334, 5.438, 5.388], [0.918, 10.482, 6.185], [5.293, 10.36, 7.916], [8.407, 6.592, 5.846], [3.147, 2.494, 5.754], [5.014, 1.81, 11.68], [6.707, 8.206, 10.848], [2.041, 4.934, 5.724], [6.105, 4.55, 7.638], [6.341, 0.931, 7.263], [5.339, 0.171, 9.486], [0.314, 2.493, 7.998], [7.405, 8.448, 7.843], [1.392, 10.31, 9.816], [0.814, 1.424, 6.908], [8.409, 8.034, 5.016], [5.873, 8.886, 7.454], [4.827, 5.241, 9.895], [0.693, 5.272, 6.592], [3.714, 8.719, 10.611], [3.662, 10.077, 11.386], [3.574, 0.929, 5.799], [9.287, 2.164, 8.391], [5.114, 2.695, 9.283], [3.861, 0.274, 7.275], [3.083, 7.539, 11.573], [2.281, 0.068, 5.287], [1.403, 9.011, 8.893], [2.371, 7.78, 13.051], [8.839, 4.843, 10.655], [8.912, 1.141, 14.341], [0.511, 6.288, 9.34], [8.835, 2.021, 9.96], [8.118, 2.549, 14.384], [0.926, 1.18, 10.497], [7.872, 6.982, 7.338], [10.147, 10.115, 5.236], [5.003, 0.852, 5.001], [5.205, 8.276, 10.256], [0.36, 7.93, 9.521], [0.218, 3.897, 7.257], [5.693, 1.561, 10.261], [1.608, 1.491, 11.897], [9.927, 5.966, 5.821], [1.153, 6.205, 7.82], [6.587, 6.714, 11.498], [7.592, 0.254, 5.01], [1.166, 6.724, 13.129], [3.555, 4.084, 7.765], [7.322, 1.614, 10.243], [5.397, 4.577, 12.414], [7.258, 4.57, 10.382], [2.184, 4.278, 14.817], [6.264, 4.364, 6.006], [5.994, 5.263, 11.113], [9.785, 0.853, 10.612], [9.503, 5.661, 9.425], [4.898, 4.13, 8.678], [9.375, 3.321, 10.753], [6.743, 2.852, 5.556], [3.355, 4.049, 6.139], [0.958, 4.327, 13.814], [0.94, 9.397, 7.389], [4.732, 4.597, 5.45], [8.635, 9.6, 5.538], [7.62, 8.437, 9.462], [3.898, 9.409, 19.915], [1.798, 9.253, 13.313], [9.17, 7.557, 14.39], [5.312, 4.101, 17.866], [10.006, 5.817, 13.788], [6.667, 0.662, 21.675], [1.369, 9.407, 19.709], [0.127, 2.409, 21.298], [6.667, 7.665, 21.687], [3.145, 9.454, 16.162], [6.666, 4.158, 21.681], [4.224, 4.163, 21.724], [1.2, 5.858, 17.584], [4.223, 7.657, 21.726], [3.902, 2.411, 19.91], [7.808, 7.69, 18.111], [4.917, 2.376, 15.815], [10.073, 2.198, 16.803], [2.362, 5.646, 15.841], [2.278, 0.758, 17.983], [5.372, 2.41, 21.304], [9.145, 9.408, 19.918], [3.768, 7.312, 16.085], [3.742, 1.001, 14.036], [6.215, 2.402, 17.516], [4.225, 0.662, 21.726], [6.618, 5.918, 19.726], [5.37, 9.409, 21.307], [0.036, 4.269, 18.012], [7.636, 2.501, 16.018], [9.08, 4.122, 16.621], [0.122, 5.91, 21.3], [1.351, 2.609, 17.636], [9.002, 0.58, 16.256], [5.278, 0.414, 17.3], [2.784, 7.659, 20.195], [5.366, 5.91, 21.307], [7.824, 5.866, 16.292], [0.184, 7.673, 17.592], [8.031, 7.661, 20.208], [7.752, 4.066, 18.105], [6.616, 9.411, 19.722], [6.294, 5.849, 17.553], [3.901, 5.911, 19.907], [9.479, 4.163, 21.728], [0.05, 9.927, 16.448], [1.42, 7.662, 21.673], [5.05, 5.819, 15.911], [9.147, 5.913, 19.914], [9.044, 7.546, 16.377], [1.587, 9.347, 17.516], [-0.234, 5.75, 15.985], [2.787, 4.16, 20.192], [2.65, 7.491, 17.9], [3.558, 4.17, 14.002], [1.374, 2.412, 19.709], [7.814, 9.323, 16.045], [1.42, 4.156, 21.666], [6.557, 9.378, 17.65], [2.789, 0.66, 20.192], [8.035, 4.162, 20.207], [9.48, 0.661, 21.727], [9.149, 2.413, 19.914], [0.125, 9.407, 21.299], [6.835, 2.562, 13.496], [8.037, 0.661, 20.204], [1.42, 0.657, 21.663], [5.329, 7.827, 17.354], [4.9, 2.72, 13.431], [1.371, 5.916, 19.713], [9.478, 7.658, 21.731], [6.622, 2.415, 19.72], [4.019, 4.073, 16.568], [7.441, 9.158, 11.873], [4.003, 0.68, 15.877], [3.152, 6.204, 10.049], [4.729, 5.72, 13.85], [8.943, 3.941, 14.48], [8.16, 8.938, 13.546], [8.875, 9.609, 10.684], [3.597, 7.412, 14.094], [2.551, 4.221, 18.119], [7.812, 0.66, 18.02], [1.572, 4.916, 12.022], [2.66, 0.242, 12.734], [2.095, 3.022, 15.837]]}, "run_times": ["melt and quench of 2 cells with the learned potential PET-MAD, 64 runs (158 atoms): 2,067 to 6,569 s each on 4 vCPUs (AMD EPYC, Intel Xeon).", "r²SCAN relaxation, 126 runs (158 atoms): 96 to 869 s each on 16 vCPUs (AMD EPYC, Intel Xeon).", "HSE06 single point, 4 runs (158 atoms): 362 to 880 s each on 16 vCPUs (AMD EPYC, Intel Xeon)."]}